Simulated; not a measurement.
{"step": "CH3CH2CH3* → CH3CH2CH2* + H*", "face": "Ti₅Si₃(0001)", "about": "Part of a network of reactions for the thermal atomic layer deposition of Ti5Si3 on itself. The slab was cut from the crystal at rev-vdW-DF2's lattice (a = 7.444, c = 5.105 Å), and is 7.7 Å thick, with its lowest 53% of atoms held and Si and Ti outermost. In rev-vdW-DF2 it had the lowest surface energy of 13 endings of 3 low-index faces that aren't polar, each in its smallest cell, at chemical potentials midway between those of the film's equilibria with its two neighbouring solids. It's a magnet in rev-vdW-DF2, with up to 0.3 μB on an atom, and the learned potentials that proposed its structures take no spin. In rev-vdW-DF2's tests of this slab with Cl, CO and an adatom, a finer k-mesh than the energies' moved an energy of adsorption by up to 0.005 eV (0.2%), and more held layers by 0.08 eV (3.8%), where the percentages are of those energies' mean size. The moments lie in the slab's held underside, and the calculated crystal has none. They vary by a few μB a cell with the method and the k-mesh, at little cost in energy. r²SCAN+rVV10 would make the clean slab a stronger magnet, and 10 meV an atom lower than without spin, but that state isn't used.", "method": "Plane-wave PAW DFT in our DFT code. rev-vdW-DF2 made the structures and vibrations, from starts that learned potentials proposed, and r²SCAN+rVV10, optB88-vdW and RPBE are single points on those structures. optB88-vdW is close kin to rev-vdW-DF2, so their agreement shows little, and RPBE has no dispersion, so it binds large fragments too weakly. A star marks what is adsorbed. Each fragment is alone in its cell on a clean face, where a film that grows is crowded and rough. Energies are electronic, with no zero-point energy unless they say so. The slab is Ti54Si36, with its lowest 48 atoms held, in a cell of 1.44 nm² by 25 Å, with a dipole correction. Its k-mesh is 2×2 shifted for structures and 3×3 shifted for energies, which are extrapolated from a Gaussian smearing of 0.2 eV. Each energy had a search for lower electronic states. rev-vdW-DF2's also tested for a magnet, and the other methods have spin only where it found one. Wavenumbers are with the slab held still, so by the reduced mass the stretch of a bond to one of its atoms is too low, by up to about half where that atom is much the lighter. Reactants and products are each at their lowest found, and apart, from runs that aren't among those timed here. Free molecules and solids were relaxed in rev-vdW-DF2 too, in cells and meshes of their own, and each method has one cutoff for them and the slab. Atoms count as bonded within 1.22 times the sum of their covalent radii plus 0.1 Å, and hollows of different stacking aren't told apart.", "search": "The learned potential PET-MAD began 18 scans and 40 guesses with the bonds half made, and refined the lowest, which it also tried at 24 other places. Another learned potential climbed from 32 copies of the lowest tops. DFT tried 4 of the lowest paths, and a lower one may exist. Moves between sites and conformers are taken to be faster than the step. One calculator jumped between all these structures, which is the likely cause of any warning on its trajectory's energy.", "known_errors": ["Against 15 barriers of small molecules on Ru, Rh, Ir and NiAl, derived from measurements (three are those of functionals that match molecular beams, one of them RPBE), the mean absolute error was 0.41 eV (46% of the mean size) in rev-vdW-DF2, 0.50 (55%) in r²SCAN+rVV10, 0.35 (39%) in optB88-vdW and 0.16 (18%) in RPBE. On average rev-vdW-DF2 put the 7 from the gas 0.56 eV (77%) too low, the 5 splittings on the surface 0.29 eV (31%) too low and the 3 recombinations 0.28 eV (22%) too high. In rev-vdW-DF2, 29 differences between them of over 0.2 eV (0.87 on average) were 58% off, and 86% had the right sign. So rev-vdW-DF2 missed our pass mark (0.2 eV and 25%, with differences under 50% off and 85% right in sign). RPBE met it. Trends between faces are barely tested. No measured case had a halogen, a precursor or a large ligand, or was on Mo or a silicide.", "A random 162 steps were searched again on PET-MAD alone, about three times as hard and from another seed. In rev-vdW-DF2 its top was over 0.1 eV lower (about 14% of a typical barrier) in 24, and that much higher in 11. Only 10 of the lower ones were converged saddles that lead to the products, and those were at most 0.5 eV lower.", "As a test of the program alone, VASP made r²SCAN+rVV10 single points on the same structures for 1099 steps of smaller fragments without spin. Its barriers differed from our DFT code's by a mean 0.004 eV (0.6% of their mean size), and by at most 0.03."], "outcome": "The top is a saddle that was converged on DFT's forces, with a negative curvature along its mode. DFT relaxations from its two sides gave the structures before and after it. Those could stop at 0.05 eV/Å, so either may be a shelf and no true minimum.", "top_above_the_reactants_eV": {"rev-vdW-DF2": 0.32, "r²SCAN+rVV10": 0.36, "optB88-vdW": 0.41, "RPBE": 0.7, "range": "0.38 eV, 85% of their mean size (0.09 eV without RPBE)"}, "top_above_the_free_molecule_eV": {"rev-vdW-DF2": -0.16, "r²SCAN+rVV10": -0.19, "optB88-vdW": -0.1, "RPBE": 0.94, "range": "1.13 eV, 325% of their mean size (0.09 eV without RPBE)", "signs": "differ, but only by RPBE's"}, "reaction_energy_eV": {"rev-vdW-DF2": -1.89, "r²SCAN+rVV10": -1.99, "optB88-vdW": -1.8, "RPBE": -1.45, "range": "0.54 eV, 30% of their mean size (0.19 eV without RPBE)", "signs": "agree"}, "rates": {"about": "By transition-state theory, at kT/h over the highest in free energy of the top and the two sides, with no tunnelling, diffusion or count of equivalent paths. Where two fragments meet, a constant is per site, and is to be multiplied by both coverages. The adsorbate's atoms vibrate harmonically on a rigid slab, with imaginary modes and those under 50 cm⁻¹ raised to that, which understates the entropy of what is loosely bound.", "°C": [200, 300, 400], "forward": {"rev-vdW-DF2_zero_point_change_to_the_top_eV": -0.14, "rev-vdW-DF2_prefactor_over_the_top_at_300_°C_per_s": "2.1e+12", "log10_rate_constant_per_s": {"rev-vdW-DF2": [10.4, 10.7, 11.0], "r²SCAN+rVV10": [10.0, 10.4, 10.7], "optB88-vdW": [9.4, 10.0, 10.3], "RPBE": [6.3, 7.4, 8.1], "range": [4.1, 3.3, 2.9], "range_without_RPBE": [1.0, 0.7, 0.7]}}, "backward": {"rev-vdW-DF2_zero_point_change_to_the_top_eV": -0.02, "rev-vdW-DF2_prefactor_over_the_top_at_300_°C_per_s": "3.3e+13", "log10_rate_constant_per_s": {"rev-vdW-DF2": [-9.9, -5.8, -2.9], "r²SCAN+rVV10": [-11.4, -7.0, -3.9], "optB88-vdW": [-9.9, -5.8, -2.8], "RPBE": [-9.3, -5.3, -2.4], "range": [2.1, 1.7, 1.5], "range_without_RPBE": [1.5, 1.2, 1.1]}}, "from_the_gas": {"about": "Of an ideal gas that is trapped at every collision, and then either leaves or takes this step, on 15 sites a nm².", "collisions_per_site_and_s_at_10_Pa": [12000.0, 11000.0, 10000.0], "log10_chance_per_collision": {"rev-vdW-DF2": [-1.3, -1.7, -1.9], "r²SCAN+rVV10": [-1.0, -1.4, -1.7], "optB88-vdW": [-1.9, -2.2, -2.4], "RPBE": [-13.0, -11.4, -10.2], "range": [12.0, 10.0, 8.5], "range_without_RPBE": [0.9, 0.8, 0.7]}}}, "in_rev-vdW-DF2": {"apart": {"CH3CH2CH3*": "no bond to the slab", "CH3CH2CH2*": "C to 3 Ti; H to 1 Ti (×3); C to 1 Ti", "H*": "H to 3 Ti"}, "along_the_path": {"before": {"eV_against_the_top_on_the_structures_mesh": -0.16, "parting_C1–H3_Å": 1.16, "bonded": "H to 1 Ti (×2)"}, "top": {"eV_against_the_top_on_the_structures_mesh": 0.0, "parting_C1–H3_Å": 1.46, "bonded": "C to 1 Ti (×2); H to 3 Ti; H to 1 Ti"}, "after": {"eV_against_the_top_on_the_structures_mesh": -1.5, "parting_C1–H3_Å": 2.9, "bonded": "C to 3 Ti; H to 1 Ti (×3); C to 1 Ti"}}, "at_the_top": {"bonds_to_the_slab_Å": {"C1–Ti(s)": [2.42], "H3–Ti(s)": [1.85, 1.9, 1.9], "C5–Ti(s)": [2.51], "H6–Ti(s)": [1.96]}, "own_bonds_Å": {"C1–C5": 1.52, "C5–H6": 1.15, "C5–C8": 1.53}, "bader_charge_e": -0.6, "bader_charges_e": {"C1": -0.2, "C5": 0.0, "C8": 0.03}, "work_function_eV": {"clean": 4.54, "with_it": 4.02}, "d_band_centre_of_the_bonded_atoms_when_clean_eV": 0.95, "moment_of_the_cell_μB": {"clean": 2.07, "with_it": 3.39}, "largest_move_of_a_slab_atom_Å": 0.16, "wavenumbers_cm-1": "891i 67 69 121 176 214 236 364 442 672 731 880 1005 1021 1057 1141 1152 1265 1292 1318 1359 1370 1386 1436 1442 1556 2360 2821 2857 2943 2968 3011 3022", "structure_Å": "C1 0.00 0.00 1.75; H2 0.07 -1.07 2.03; H3 0.17 -0.10 0.30; H4 0.97 0.48 2.02; C5 -1.16 0.69 2.44; H6 -1.94 1.24 1.78; H7 -1.79 -0.07 2.93; C8 -0.72 1.77 3.43; H9 -0.15 1.32 4.26; H10 -1.58 2.30 3.85; H11 -0.07 2.51 2.93; Ti(s) -1.41 0.81 -0.05; Ti(s) 0.16 -1.93 -0.21; Ti(s) 1.74 0.82 -0.21"}}, "notes": ["In RPBE the reactant lies above the free molecule at this structure, so that method's rates here mean little.", "No barrier was sought between the gas and its adsorbed state."], "doubts": ["Some of these results are doubtful; see the notes after them."], "notes_on_the_results": {"doubts": ["CH3CH2CH3* has no spin in r²SCAN+rVV10, which would make the slab a stronger magnet. Its energy includes rev-vdW-DF2's change with spin less the clean slab's, of -0.03 eV.", "CH3CH2CH3* had the program's warning on its electronic state: unconfirmed state.", "CH3CH2CH2* has no spin in r²SCAN+rVV10, which would make the slab a stronger magnet. Its energy includes rev-vdW-DF2's change with spin less the clean slab's, of -0.04 eV.", "CH3CH2CH2* had the program's warning on its electronic state: unconfirmed state.", "H* has no spin in r²SCAN+rVV10, which would make the slab a stronger magnet. Its energy includes rev-vdW-DF2's change with spin less the clean slab's, of -0.03 eV.", "H* had the program's warning on its electronic state: changed order, unconfirmed state.", "The top has no spin in r²SCAN+rVV10, which would make the slab a stronger magnet. Its energy includes rev-vdW-DF2's change with spin less the clean slab's, of -0.03 eV.", "The top had the program's warning on its electronic state: changed order, unconfirmed state."]}, "run_times": ["a search for a fragment's poses with the learned potential PET-MAD (101 atoms): 749 s on 16 vCPUs (Intel Xeon).", "a search for a step's saddles with the learned potential PET-MAD (101 atoms): 1,024 s on 16 vCPUs (Intel Xeon).", "rev-vdW-DF2 search for a saddle and its ends in our DFT code, with the learned potential PET-MAD choosing the steps, 2 runs (101 atoms): 2,047 to 3,769 s each on 16 vCPUs (AMD EPYC).", "rev-vdW-DF2 relaxation of a slab in our DFT code (90 atoms): 360 s on 16 vCPUs (AMD EPYC).", "rev-vdW-DF2 single point on a slab in our DFT code, with a search for lower electronic states, 4 runs (90 to 101 atoms): 38 to 9,352 s each on 16 vCPUs (AMD EPYC, Intel Xeon).", "r²SCAN+rVV10 single point on a slab in our DFT code, with a search for lower electronic states, 2 runs (90 to 101 atoms): 224 to 334 s each on 16 vCPUs (AMD EPYC, Intel Xeon).", "optB88-vdW single point on a slab in our DFT code, with a search for lower electronic states (90 atoms): 889 s on 16 vCPUs (AMD EPYC).", "RPBE single point on a slab in our DFT code, with a search for lower electronic states (90 atoms): 1,175 s on 16 vCPUs (AMD EPYC).", "searches for saddles and their ends with a learned potential, and not DFT (101 atoms): 29 s on one shared H100.", "rev-vdW-DF2 single point on a slab in our DFT code, with a search for lower electronic states (101 atoms): 1,914 s on 32 vCPUs (Intel Xeon).", "optB88-vdW single point on a slab in our DFT code, with a search for lower electronic states (101 atoms): 1,214 s on 32 vCPUs (Intel Xeon).", "RPBE single point on a slab in our DFT code, with a search for lower electronic states (101 atoms): 399 s on 32 vCPUs (AMD EPYC).", "rev-vdW-DF2 force constants of an adsorbate by finite differences in our DFT code, 2 runs (101 atoms): 1,384 to 1,889 s each on 16 vCPUs (AMD EPYC)."]}